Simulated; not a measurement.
{"formula": "MgGa7", "space_group": "Fm-3m", "property": "Bader charges", "method": {"name": "r²SCAN, with Bader's analysis of the density", "program": "our DFT code", "known_error": "In our tests on over 100 crystals, our DFT code's and VASP's mean charges of an element differed by 0.01 e in the median, and by about 0.3 e at most, in perchlorates, where our DFT code's match a calculation with all the electrons."}, "notes": ["Sites are numbered by element in the order of the structure's list, and are given only where an element's atoms differ by 0.05 e or more.", "A Bader charge is not an oxidation state: in a salt it's usually smaller, and in an alloy it also counts how the atoms share the space.", "Our own script averages the atoms' charges, and gives any maximum of the density on a bond between two like atoms of a non-metal or metalloid to those atoms.", "Electrons between the atoms, as in an electride, count as an atom's unless the density has a maximum there."], "values": {"mean_charges_e": {"Mg": 1.57, "Ga": -0.22}, "charges_of_unlike_sites_e": {"Ga1": 0.01, "Ga2": -0.26}, "mean_basin_volumes_Å3": {"Mg": 6.3, "Ga": 19.5}}, "structure": {"cell": {"a": 8.303}, "sites": [["Mg", "4a", 0, 0, 0], ["Ga", "4b", 0.5, 0.5, 0.5], ["Ga", "24d", 0, 0.25, 0.25]], "relaxed_in": "r²SCAN", "starting_structure": "a calculated one from the Alexandria database"}, "ground_state": {"method": "r²SCAN", "program": "our DFT code", "energy_above_hull_meV_per_atom": 111, "magnetic_order": "none"}, "run_times": {"this_property": ["Our DFT code, r²SCAN single point with Bader charges (8 atoms, 9×9×9 k-mesh): 12 s on 4 vCPUs (AMD EPYC)."]}}